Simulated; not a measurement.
{"material": "amorphous SiO₂/largely crystalline HfO₂ with an oxide layer of 75% V and 25% Ca", "family": "dipole layers between amorphous silica and largely crystalline hafnia", "design": {"dopant": "Ca", "codopant": "V", "share": 75}, "added_cations_1e14_per_cm2": {"Ca": 1.81, "V": 5.44}, "method": "Learned potentials made this structure. NEP89 quenched the two films, and PET-MAD relaxed them, and then, with every mass set to 25 u, melted the middle of the stack at 5000 K, held it at 3200 K for 4.5 ps, cooled it to 1400 K in 9 ps and then to 100 K, and relaxed it. r²SCAN at 500 eV (PAW, Γ point, dipole correction) then relaxed it for up to 12 steps, towards 0.12 eV/Å. Atoms tagged 0 stayed where the potentials put them, and those tagged 2 moved as one body. The undoped stacks' and crystalline oxides' values were calculated beforehand in the DFT code, with the same PAW files. A threshold shift is the vacuum step of a blank, which is the same stack with a layer of HfO₂, less this stack's.", "check_against_measurements": "This method missed its check: for six elements, differences between mean shifts were 0.32 V off, where 0.25 was allowed and predicting no change gives 0.44. That supports a large change's direction, and not its size. The other quantities are unchecked. No measured shift was compared for Ca. No measured shift was compared for V.", "limits": "There is no silicon channel, gate metal or fixed charge, and the layer was put at the interface by hand. The potentials have no explicit long-range electrostatics. PET-MAD's energies favour large dipoles more than r²SCAN's do, so it probably exaggerates differences between layers. The slab's free faces can set its gap. The melt's height is fixed by an assumed volume for each oxide, which the added thickness mostly repeats.", "note": "This is one small glass. Its step scatters from glass to glass by 0.6 to 1.2 V, depending on the layer, so only the mean of many is a prediction. A state's shares are as the DFT code divides it among the atoms, and another division would give other shares.", "zero_of_the_shifts": "The blank only adds HfO₂ to HfO₂, which should shift nothing, yet its vacuum step lies 0.26 ± 0.05 V from that of the stack with no layer, for an unknown cause. So the zero of these shifts is unsure by about that much, and those from the blank were mostly more negative than the measured ones.", "threshold_shift_of_all_cells_V": {"mean": -0.392, "standard_error": 0.072, "cells": 125, "mean_from_the_stack_with_no_layer": -0.116}, "r2SCAN": {"vacuum_step_hafnia_less_silica_eV": -1.683, "slab_gap_eV": 2.217, "highest_filled_state_shares": {"O": 0.95, "Si": 0.0, "Hf": 0.05, "V": 0.0, "Ca": 0.0}, "lowest_empty_state_shares": {"O": 0.25, "Si": 0.0, "Hf": 0.01, "V": 0.73, "Ca": 0.01}, "threshold_shift_V": 0.332, "largest_force_left_eV_per_angstrom": 0.089, "dopants": {"Ca": {"effective_coordination_number": 3.94, "oxygen_bond_angstrom": 2.337, "share_of_its_oxygens_on_Si": 0.12, "share_of_its_oxygens_on_Hf": 0.5}, "V": {"effective_coordination_number": 3.68, "oxygen_bond_angstrom": 1.703, "share_of_its_oxygens_on_Si": 0.14, "share_of_its_oxygens_on_Hf": 0.52}}, "Si_O_Si_bridges": 46, "oxygens_on_one_Si": 4, "O_O_bonds": 0}, "structure_from_the_learned_potentials": {"cell_angstrom": [10.5, 10.5, 29.0], "elements": "O O O O Si O O Si O Si O Si O O O O O Si Si O O Si Si Si O Si O O O Si O O O Si Si O O O Si O Si O O Si O Si O O Si O O O O O Si O O O O O O Si O Si Si O O O Si O O Si O O Hf O O O O O Hf O Hf Hf O O O Hf Hf O Hf Hf O O Hf Hf O O O O O O O O O Hf O O Hf Hf O O O O O O O Hf O O O Hf Hf Hf O Hf Hf O O O Hf O O O Hf O O O Hf O Hf O Hf O V O O O V V O O O O Ca V O O O V O Ca O V O O O O O", "tags": "1110101011001110101010100111111101010000011100000000000110011100111100011122121222121121222221111111221212212122121121211121112222122112211121221111111111111111111111111", "positions_angstrom": [[1.358, 5.746, 13.816], [7.663, 8.264, 9.473], [0.666, 1.604, 9.656], [5.884, 2.443, 5.31], [0.633, 1.565, 11.295], [0.564, 1.267, 5.224], [7.028, 1.841, 11.694], [8.22, 1.629, 8.11], [8.883, 6.051, 9.228], [3.037, 5.849, 9.956], [4.979, 0.571, 7.075], [3.121, 4.092, 7.492], [3.857, 8.832, 13.542], [0.368, 8.857, 9.713], [8.981, 9.071, 11.554], [8.508, 2.124, 5.07], [9.742, 2.21, 11.821], [9.2, 8.319, 5.687], [1.539, 8.182, 8.831], [8.0, 7.351, 5.081], [5.602, 0.964, 9.643], [5.835, 0.018, 8.328], [7.655, 8.233, 11.108], [1.862, 1.843, 8.587], [3.276, 1.653, 5.441], [4.257, 8.001, 8.806], [8.491, 1.99, 9.606], [3.516, 4.913, 8.769], [10.164, 5.679, 11.666], [0.328, 6.527, 12.908], [8.14, 4.155, 10.989], [1.717, 6.664, 9.448], [7.012, 6.582, 7.358], [8.777, 5.622, 10.818], [3.934, 6.487, 5.979], [2.958, 8.932, 9.101], [9.583, 1.3, 7.306], [5.411, 6.386, 5.285], [4.66, 1.943, 6.259], [0.157, 7.94, 5.038], [6.974, 6.236, 5.756], [4.315, 2.993, 16.005], [1.911, 2.402, 11.885], [8.342, 2.564, 11.091], [1.915, 0.639, 7.495], [9.534, 1.0, 5.703], [1.792, 3.168, 7.624], [2.84, 7.321, 5.12], [8.152, 7.243, 8.318], [7.395, 0.229, 7.922], [2.162, 9.77, 5.234], [4.149, 7.168, 7.421], [7.429, 4.682, 5.438], [3.195, 5.057, 6.204], [1.643, 8.293, 5.617], [4.652, 2.913, 11.393], [4.259, 6.942, 10.066], [9.048, 9.944, 5.436], [7.467, 2.858, 7.352], [7.772, 6.676, 11.528], [2.784, 4.73, 11.108], [5.523, 1.555, 11.155], [4.41, 3.12, 7.348], [1.981, 0.748, 5.85], [3.097, 3.109, 11.002], [3.07, 2.263, 9.591], [5.48, 9.0, 8.636], [9.241, 2.214, 14.652], [7.337, 3.072, 5.744], [9.196, 7.953, 7.29], [1.437, 8.235, 7.214], [0.09, 9.084, 11.319], [0.549, 2.925, 16.428], [0.486, 8.646, 20.273], [2.308, 0.548, 23.534], [0.555, 6.946, 23.959], [9.595, 7.054, 13.969], [2.311, 9.794, 21.95], [7.586, 0.67, 19.721], [5.808, 9.802, 21.947], [9.307, 0.549, 23.532], [5.808, 7.275, 22.148], [9.287, 10.08, 19.938], [5.808, 0.552, 23.531], [7.375, 5.86, 19.967], [0.409, 0.696, 19.81], [5.808, 2.025, 22.141], [9.278, 4.79, 19.844], [7.559, 8.388, 22.43], [7.558, 4.506, 23.904], [5.808, 5.801, 23.536], [0.559, 3.134, 22.432], [4.059, 4.505, 23.907], [0.552, 3.395, 20.236], [5.892, 9.917, 16.302], [0.57, 7.475, 18.57], [7.616, 8.587, 20.266], [2.176, 0.918, 18.121], [0.923, 5.87, 19.636], [4.076, 3.38, 20.43], [0.558, 4.504, 23.904], [9.308, 7.27, 22.138], [9.396, 8.974, 18.161], [7.561, 6.948, 23.958], [2.154, 8.667, 18.179], [7.559, 3.138, 22.43], [2.308, 7.267, 22.144], [9.368, 1.194, 17.497], [4.057, 8.386, 22.434], [7.514, 7.316, 18.557], [7.558, 9.756, 23.906], [0.556, 9.754, 23.901], [7.611, 3.378, 20.269], [2.308, 2.017, 22.143], [5.031, 8.007, 15.931], [5.915, 6.134, 17.909], [4.056, 6.947, 23.962], [5.608, 4.755, 19.821], [9.309, 2.02, 22.143], [2.453, 3.414, 18.211], [3.982, 5.852, 19.699], [0.69, 2.287, 18.454], [4.057, 3.138, 22.432], [4.04, 1.788, 17.716], [6.233, 8.917, 18.116], [2.415, 9.996, 19.661], [2.308, 5.798, 23.536], [5.807, 4.553, 21.949], [4.057, 1.697, 23.958], [4.059, 9.756, 23.908], [7.442, 2.336, 18.472], [7.557, 1.699, 23.956], [9.306, 9.798, 21.948], [8.142, 7.123, 16.388], [5.757, 9.908, 19.824], [9.309, 4.547, 21.946], [0.558, 1.695, 23.962], [4.025, 0.117, 16.44], [2.505, 4.597, 19.866], [4.083, 8.812, 20.314], [9.308, 5.8, 23.53], [3.405, 6.02, 16.558], [0.559, 8.384, 22.43], [2.31, 4.546, 21.951], [9.502, 6.53, 15.612], [7.481, 3.108, 16.457], [0.448, 6.935, 16.492], [8.028, 9.894, 15.882], [9.45, 10.106, 16.702], [9.345, 3.08, 15.956], [6.027, 10.179, 14.282], [0.695, 0.017, 11.755], [5.648, 3.302, 18.418], [4.24, 0.675, 19.481], [2.611, 8.904, 15.852], [5.01, 6.382, 16.425], [9.405, 4.798, 15.462], [9.297, 6.398, 18.584], [4.679, 0.467, 12.022], [5.18, 9.581, 12.956], [0.32, 9.809, 15.854], [2.018, 4.517, 15.512], [6.314, 8.78, 11.807], [5.921, 3.491, 15.52], [5.755, 5.269, 15.286], [6.164, 2.896, 14.093], [6.107, 1.027, 17.515], [9.266, 3.491, 18.315], [0.812, 7.943, 12.223]]}, "structure_after_r2SCAN": {"cell_angstrom": [10.5, 10.5, 29.0], "elements": "O O O O Si O O Si O Si O Si O O O O O Si Si O O Si Si Si O Si O O O Si O O O Si Si O O O Si O Si O O Si O Si O O Si O O O O O Si O O O O O O Si O Si Si O O O Si O O Si O O Hf O O O O O Hf O Hf Hf O O O Hf Hf O Hf Hf O O Hf Hf O O O O O O O O O Hf O O Hf Hf O O O O O O O Hf O O O Hf Hf Hf O Hf Hf O O O Hf O O O Hf O O O Hf O Hf O Hf O V O O O V V O O O O Ca V O O O V O Ca O V O O O O O", "tags": "1110101011001110101010100111111101010000011100000000000110011100111100011122121222121121222221111111221212212122121121211121112222122112211121221111111111111111111111111", "positions_angstrom": [[1.518, 5.752, 13.688], [7.687, 8.271, 9.471], [0.672, 1.613, 9.658], [5.884, 2.443, 5.31], [0.647, 1.565, 11.294], [0.564, 1.267, 5.224], [7.046, 1.83, 11.674], [8.22, 1.629, 8.11], [8.89, 6.049, 9.218], [3.052, 5.857, 9.946], [4.979, 0.571, 7.075], [3.121, 4.092, 7.492], [3.996, 8.829, 13.571], [0.382, 8.894, 9.677], [9.039, 9.063, 11.556], [8.508, 2.124, 5.07], [9.752, 2.196, 11.811], [9.2, 8.319, 5.687], [1.557, 8.195, 8.822], [8.0, 7.351, 5.081], [5.584, 0.953, 9.649], [5.835, 0.018, 8.328], [7.719, 8.228, 11.096], [1.862, 1.843, 8.587], [3.276, 1.653, 5.441], [4.27, 8.002, 8.8], [8.5, 2.008, 9.598], [3.522, 4.908, 8.768], [10.233, 5.672, 11.608], [0.459, 6.525, 12.807], [8.17, 4.16, 11.008], [1.734, 6.675, 9.441], [7.012, 6.582, 7.358], [8.818, 5.618, 10.806], [3.934, 6.487, 5.979], [2.977, 8.938, 9.102], [9.583, 1.3, 7.306], [5.411, 6.386, 5.285], [4.66, 1.943, 6.259], [0.157, 7.94, 5.038], [6.974, 6.236, 5.756], [4.805, 3.021, 15.876], [1.925, 2.409, 11.88], [8.358, 2.568, 11.085], [1.915, 0.639, 7.495], [9.534, 1.0, 5.703], [1.792, 3.168, 7.624], [2.84, 7.321, 5.12], [8.152, 7.243, 8.318], [7.395, 0.229, 7.922], [2.162, 9.77, 5.234], [4.149, 7.168, 7.421], [7.429, 4.682, 5.438], [3.195, 5.057, 6.204], [1.643, 8.293, 5.617], [4.658, 2.911, 11.394], [4.28, 6.941, 10.059], [9.048, 9.944, 5.436], [7.467, 2.858, 7.352], [7.837, 6.68, 11.537], [2.805, 4.733, 11.096], [5.539, 1.559, 11.15], [4.41, 3.12, 7.348], [1.981, 0.748, 5.85], [3.106, 3.113, 10.986], [3.078, 2.257, 9.586], [5.496, 8.996, 8.629], [9.693, 2.331, 14.542], [7.337, 3.072, 5.744], [9.196, 7.953, 7.29], [1.437, 8.235, 7.214], [0.142, 9.096, 11.286], [0.966, 3.03, 16.323], [0.922, 8.716, 20.119], [2.758, 0.645, 23.388], [1.005, 7.044, 23.812], [9.766, 7.08, 13.883], [2.761, 9.892, 21.804], [8.061, 0.777, 19.67], [6.258, 9.899, 21.801], [9.757, 0.647, 23.386], [6.258, 7.372, 22.001], [9.732, 10.167, 19.807], [6.258, 0.649, 23.385], [7.827, 5.941, 19.868], [0.845, 0.79, 19.689], [6.258, 2.122, 21.995], [9.723, 4.878, 19.692], [8.009, 8.486, 22.284], [8.008, 4.604, 23.758], [6.258, 5.899, 23.389], [1.009, 3.232, 22.286], [4.509, 4.603, 23.761], [0.99, 3.49, 20.09], [6.251, 9.955, 16.248], [0.988, 7.569, 18.404], [8.078, 8.688, 20.131], [2.578, 0.972, 17.955], [1.365, 5.944, 19.427], [4.524, 3.468, 20.273], [1.008, 4.602, 23.758], [9.758, 7.367, 21.992], [9.823, 9.088, 17.998], [8.011, 7.046, 23.811], [2.567, 8.75, 18.017], [8.009, 3.236, 22.284], [2.758, 7.365, 21.998], [9.783, 1.288, 17.367], [4.507, 8.484, 22.288], [7.928, 7.404, 18.48], [8.008, 9.854, 23.759], [1.006, 9.851, 23.755], [8.053, 3.471, 20.136], [2.758, 2.115, 21.997], [5.277, 8.106, 15.939], [6.285, 6.24, 17.869], [4.506, 7.045, 23.816], [6.042, 4.858, 19.696], [9.759, 2.118, 21.997], [2.903, 3.466, 18.088], [4.408, 5.954, 19.624], [1.137, 2.365, 18.331], [4.507, 3.235, 22.286], [4.439, 1.891, 17.651], [6.623, 8.958, 18.029], [2.847, 10.055, 19.533], [2.758, 5.895, 23.39], [6.257, 4.65, 21.803], [4.507, 1.795, 23.812], [4.509, 9.853, 23.761], [7.858, 2.409, 18.384], [8.007, 1.796, 23.81], [9.756, 9.895, 21.801], [8.452, 7.267, 16.313], [6.188, 10.09, 19.648], [9.759, 4.644, 21.8], [1.008, 1.793, 23.816], [4.451, 0.278, 16.328], [2.948, 4.691, 19.733], [4.534, 8.927, 20.158], [9.758, 5.898, 23.384], [3.763, 5.963, 16.548], [1.009, 8.481, 22.283], [2.76, 4.644, 21.805], [9.792, 6.622, 15.541], [7.86, 3.038, 16.326], [0.767, 7.101, 16.32], [8.341, 10.071, 15.784], [9.805, 10.218, 16.555], [9.748, 3.141, 15.885], [6.263, 10.13, 14.199], [0.741, 0.021, 11.758], [6.104, 3.419, 18.27], [4.575, 0.797, 19.429], [2.916, 9.191, 15.729], [5.329, 6.466, 16.419], [9.694, 4.883, 15.483], [9.716, 6.482, 18.438], [4.733, 0.487, 12.078], [5.302, 9.584, 12.939], [0.632, 9.973, 15.634], [2.387, 4.581, 15.319], [6.354, 8.78, 11.747], [6.36, 3.625, 15.408], [6.138, 5.417, 15.276], [6.606, 3.198, 13.921], [6.469, 0.976, 17.669], [9.673, 3.58, 18.166], [0.922, 7.94, 12.118]]}, "run_times": ["melt and quench of 2 cells with the learned potential PET-MAD, 64 runs (169 atoms): 3,159 to 12,857 s each on 4 vCPUs (AMD EPYC, Intel Xeon).", "r²SCAN relaxation, 128 runs (169 atoms): 112 to 1,063 s each on 16 vCPUs (AMD EPYC, Intel Xeon).", "HSE06 single point, 4 runs (169 atoms): 953 to 1,256 s each on 16 vCPUs (AMD EPYC, Intel Xeon)."]}